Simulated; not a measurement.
{"formula": "NaCdSb", "space_group": "Pnma", "property": "Bader charges", "method": {"name": "r²SCAN+rVV10, with Bader's analysis of the density", "program": "our DFT code", "known_error": "In our tests on over 100 crystals, our DFT code's and VASP's mean charges of an element differed by 0.01 e in the median, and by about 0.3 e at most, in perchlorates, where our DFT code's match a calculation with all the electrons."}, "notes": ["A Bader charge is not an oxidation state: in a salt it's usually smaller, and in an alloy it also counts how the atoms share the space.", "Our own script averages the atoms' charges, and gives any maximum of the density on a bond between two like atoms of a non-metal or metalloid to those atoms.", "The values leave out spin–orbit coupling.", "The remaining notes are on the crystal's structure and ground state.", "A real form can lie above another if it is made at high pressure or temperature. DFT can also misrank two forms, as r²SCAN puts rutile above anatase, and hcp Co above bcc.", "The ground state's two gaps alone don't show whether spin–orbit coupling has inverted the bands.", "With spin–orbit coupling a gap in r²SCAN+rVV10 is usually too narrow, unless the bands are inverted, so it needn't be nearer the real one than the gap without."], "caution": "The crystal's structure or ground state is in some doubt; see the notes after the results.", "values": {"mean_charges_e": {"Na": 0.84, "Cd": 0.23, "Sb": -1.07}, "mean_basin_volumes_Å3": {"Na": 10.4, "Cd": 25.2, "Sb": 43.6}}, "structure": {"cell": {"a": 7.922, "b": 4.71, "c": 8.49}, "sites": [["Na", "4c", 0.0148, 0.25, 0.1806], ["Cd", "4c", 0.1495, 0.25, 0.5761], ["Sb", "4c", 0.2747, 0.25, 0.8943]], "relaxed_in": "r²SCAN+rVV10", "starting_structure": "a calculated one from the Materials Project"}, "ground_state": {"method": "r²SCAN+rVV10", "program": "our DFT code", "energy_above_hull_meV_per_atom": 10, "magnetic_order": "none"}, "notes_on_the_results": {"notes": ["The remaining notes are on the crystal's structure and ground state.", "The crystal lies 10 meV per atom above another structure of this formula, one from our own calculations in space group P6_3mc.", "In r²SCAN+rVV10, a gap as narrow as this crystal's is often half the real one, or less."]}, "run_times": {"this_property": ["Our DFT code, r²SCAN+rVV10 single point with Bader charges (12 atoms, 128 k-points): 33 s on 4 vCPUs (AMD EPYC)."]}}